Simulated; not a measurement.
{"formula": "CeZnAsN", "space_group": "R-3m", "property": "band gap under pressure", "method": {"name": "r²SCAN, from cells of slightly less and more volume with the shape and atoms relaxed, at 0 K", "program": "dft", "known_error": "In our tests of r²SCAN on nine mostly stiff crystals without moments, the gap's dE/d ln V was on average 1.0 eV from the measured one and its dE/dP 7 meV per GPa, though a soft crystal's error per GPa can be many times that."}, "caution": "The crystal's structure or ground state is in some doubt; see the notes after the results.", "structure": {"cell": {"a": 4.004, "c": 31.461}, "sites": [["Ce", "6c", 0, 0, 0.1227], ["Zn", "6c", 0, 0, 0.3045], ["As", "6c", 0, 0, 0.3878], ["N", "6c", 0, 0, 0.1939]], "relaxed_in": "r²SCAN", "starting_structure": "a calculated one, made by putting other elements into a structure from the Materials Project or the Crystallography Open Database and relaxing it with the learned potential PET-OMat"}, "values": {"gap_slope_with_pressure_meV_per_GPa": 21.1, "gap_slope_with_log_volume_eV": -1.99, "least_direct_gap_slope_with_log_volume_eV": -2.31, "hydrostatic_bulk_modulus_GPa": 94.2}, "ground_state": {"method": "r²SCAN", "program": "dft", "energy_above_hull_meV_per_atom": 0, "band_gap_eV": 0.39, "magnetic_order": "none"}, "notes_on_the_results": {"notes": ["With 1% less and more volume (steps of 0.01 in ln V), and the shape and atoms relaxed, the pressure changes by +0.97 and −0.92 GPa, which is a bulk modulus of 94.2 GPa. Each 1% of volume changes a by 0.31% and c by 0.38%.", "The r²SCAN gap changes by +20 meV when squeezed and by −20 meV when stretched, so dE/d ln V is −1.99 eV and dE/dP is 21.1 meV per GPa.", "The least direct gap changes by +23 meV when squeezed and by −23 meV when stretched, so its dE/d ln V is −2.31 eV and its dE/dP is 24.6 meV per GPa.", "The remaining notes are on the crystal's structure and ground state.", "In r²SCAN, a gap as narrow as this crystal's is often half the real one, or less."]}, "run_times": {"this_property": ["r²SCAN relaxation in a fixed cell, 5 runs (8 atoms, 338 k-points): from 5 s (3 steps) to 12 s (5 steps) on 16 vCPUs, summing to 39 s.", "r²SCAN single point with band energies, 3 runs (8 atoms, 169 k-points): from 12 s (bands at 39 k-points) to 15 s (bands at 41 k-points) on 4 vCPUs (Intel Xeon), summing to 40 s.", "Together these used 13 vCPU-minutes."]}}